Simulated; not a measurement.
{"formula": "C15H15IN2O4", "space_group": "Cc", "property": "orbital make-up of the electronic states", "method": {"name": "r²SCAN+rVV10, with Löwdin's projections of the states", "program": "our DFT code", "known_error": "In our tests on 61 crystals, our DFT code and VASP agreed within 0.05 eV on a centre and 1 point on a share nine times in ten, but another choice of orbitals often changes a share by 10 to 60% of itself, and typically moves a centre by 0.1 eV, or by 0.3 for an early metal's d and 0.7 for a metal's p."}, "notes": ["Our DFT code projects the states on free atoms' orbitals, made orthogonal by Löwdin's method, and our own script averages over energy, so counts and shares are approximate.", "A shell's centre is the mean energy of the middle 80% of its filled states, over all its element's atoms, and its marks are the means around their 10% and 90% points. Its count includes its share of the bonds, so a formally empty shell has one too.", "Energies are from the valence-band top, and states are counted down to −12 eV. A shell may have gaps between its marks, so its centre is a mean and needn't be a level. Weight in a distant band can pull a mark far out, and the centre too.", "The shares of the highest filled and the lowest empty state are means over any states that are degenerate with them. Those within 0.3 eV can differ, since a flatter band nearby can outweigh that state.", "The rest of the states lies in shells that aren't named, such as most elements' outer s, or in no orbital, as between the atoms.", "These states are calculated without spin–orbit coupling, which would split I 5p.", "The remaining notes are on the crystal's structure and ground state.", "In a crystal of molecules, the gap in r²SCAN+rVV10 was typically 35 to 45% narrower than by G₀W₀ in our tests."], "caution": "Some of these results are doubtful; see the notes after them.", "values": {"filled_shells": {"C 2p": {"electrons_per_atom": 2.7, "centre_eV": -5.14, "lower_mark_eV": -9.5, "upper_mark_eV": -1.2}, "H 1s": {"electrons_per_atom": 0.6, "centre_eV": -6.16, "lower_mark_eV": -10.2, "upper_mark_eV": -2.8}, "O 2p": {"electrons_per_atom": 4.6, "centre_eV": -4.5, "lower_mark_eV": -8.7, "upper_mark_eV": -1.4}, "N 2p": {"electrons_per_atom": 3.3, "centre_eV": -5.58, "lower_mark_eV": -10.5, "upper_mark_eV": -1.1}, "I 5p": {"electrons_per_atom": 4.9, "centre_eV": -1.72, "lower_mark_eV": -4.4, "upper_mark_eV": -0.5}}, "shares_within_0.3_eV_of_the_valence_band_top_percent": {"C 2p": 54, "I 5p": 18, "O 2p": 15, "N 2p": 11, "the rest": 1}, "shares_within_0.3_eV_of_the_conduction_band_bottom_percent": {"C 2p": 73, "N 2p": 13, "O 2p": 9, "H 1s": 1, "the rest": 3}, "shares_of_the_highest_filled_state_percent": {"C 2p": 51, "I 5p": 18, "N 2p": 15, "O 2p": 15, "the rest": 1}, "shares_of_the_lowest_empty_state_percent": {"C 2p": 74, "N 2p": 13, "O 2p": 8, "H 1s": 1, "the rest": 4}}, "structure": {"cell": {"a": 10.084, "b": 12.04, "c": 12.889, "beta": 102.81}, "sites": [["C", "4a", 0, 0.0119, 0], ["C", "4a", 0.0266, 0.3732, 0.8907], ["C", "4a", 0.0496, 0.0541, 0.8281], ["C", "4a", 0.1311, 0.0452, 0.0491], ["C", "4a", 0.1506, 0.3423, 0.5501], ["C", "4a", 0.1504, 0.2581, 0.2183], ["C", "4a", 0.1619, 0.2125, 0.3197], ["C", "4a", 0.1786, 0.088, 0.8787], ["C", "4a", 0.2204, 0.0829, 0.9892], ["C", "4a", 0.2664, 0.269, 0.1762], ["C", "4a", 0.2862, 0.1743, 0.376], ["C", "4a", 0.3256, 0.478, 0.8326], ["C", "4a", 0.3894, 0.2275, 0.2316], ["C", "4a", 0.4009, 0.1778, 0.3316], ["C", "4a", 0.4582, 0.4844, 0.3876], ["H", "4a", 0.0165, 0.0554, 0.7422], ["H", "4a", 0.0294, 0.3184, 0.0931], ["H", "4a", 0.1048, 0.2606, 0.5549], ["H", "4a", 0.0781, 0.4893, 0.5703], ["H", "4a", 0.0717, 0.2052, 0.3516], ["H", "4a", 0.0971, 0.4047, 0.752], ["H", "4a", 0.1627, 0.0412, 0.135], ["H", "4a", 0.1314, 0.3675, 0.4668], ["H", "4a", 0.2606, 0.3358, 0.5813], ["H", "4a", 0.2575, 0.3068, 0.0988], ["H", "4a", 0.2946, 0.137, 0.4537], ["H", "4a", 0.3006, 0.4783, 0.7457], ["H", "4a", 0.3227, 0.1068, 0.0288], ["H", "4a", 0.3287, 0.4558, 0.0116], ["H", "4a", 0.4776, 0.2353, 0.197], ["O", "4a", 0.0261, 0.2881, 0.164], ["O", "4a", 0.0493, 0.3902, 0.9889], ["O", "4a", 0.0909, 0.4199, 0.6103], ["O", "4a", 0.4169, 0.4755, 0.0611], ["N", "4a", 0.1185, 0.4044, 0.834], ["N", "4a", 0.2404, 0.4436, 0.8872], ["I", "4a", 0.3161, 0.1432, 0.7891]], "relaxed_in": "r²SCAN+rVV10", "starting_structure": "a measured one from the Crystallography Open Database"}, "ground_state": {"method": "r²SCAN+rVV10", "program": "our DFT code", "energy_above_hull_meV_per_atom": 256, "magnetic_order": "none"}, "notes_on_the_results": {"notes": ["What a shell has below the lowest energy that is counted, as in the 2s bands of N, O and F, is left out, so its count can be short. That limit may run through a band here, so the marks and centres of H 1s and N 2p may depend on it.", "The remaining notes are on the crystal's structure and ground state.", "Its volume ends 6% smaller than in the measured structure from which it began. The calculation leaves out thermal and zero-point expansion."]}, "run_times": {"this_property": ["Our DFT code, r²SCAN+rVV10 single point with density of states (74 atoms, 48 k-points, 320-point k-mesh for the density of states): 5.2 min on 16 vCPUs (Intel Xeon)."]}}